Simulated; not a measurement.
{"formula": "Ta2NiAs", "space_group": "Amm2", "property": "Bader charges", "method": {"name": "r²SCAN, with Bader's analysis of the density", "program": "our DFT code", "known_error": "In our tests on over 100 crystals, our DFT code's and VASP's mean charges of an element differed by 0.01 e in the median, and by about 0.3 e at most, in perchlorates, where our DFT code's match a calculation with all the electrons."}, "notes": ["Sites are numbered by element in the order of the structure's list, and are given only where an element's atoms differ by 0.05 e or more.", "A Bader charge is not an oxidation state: in a salt it's usually smaller, and in an alloy it also counts how the atoms share the space.", "Our own script averages the atoms' charges, and gives any maximum of the density on a bond between two like atoms of a non-metal or metalloid to those atoms.", "Electrons between the atoms, as in an electride, count as an atom's unless the density has a maximum there.", "The values leave out spin–orbit coupling."], "values": {"mean_charges_e": {"Ta": 1.04, "Ni": -0.84, "As": -1.23}, "charges_of_unlike_sites_e": {"Ta1": 0.98, "Ta2": 1.09}, "mean_basin_volumes_Å3": {"Ta": 15.0, "Ni": 13.3, "As": 17.5}}, "structure": {"cell": {"a": 3.606, "b": 3.431, "c": 9.812}, "sites": [["Ta", "2a", 0, 0, 0], ["Ta", "2b", 0.5, 0, 0.3232], ["Ni", "2a", 0, 0, 0.7371], ["As", "2b", 0.5, 0, 0.5967]], "relaxed_in": "r²SCAN", "starting_structure": "a calculated one from the Alexandria database"}, "ground_state": {"method": "r²SCAN", "program": "our DFT code", "energy_above_hull_meV_per_atom": 60, "magnetic_order": "none"}, "notes_on_the_results": {"notes": ["The remaining notes are on the crystal's structure and ground state.", "Another structure of this formula, one from Alexandria in space group P2_1/m, lies 31 meV per atom below the crystal."]}, "run_times": {"this_property": ["Our DFT code, r²SCAN single point with Bader charges (4 atoms, 3,600 k-points): 67 s on 4 vCPUs (Intel Xeon)."]}}